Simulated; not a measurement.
{"formula": "SnSe2", "space_group": "P-3m1", "property": "point defect", "of": {"defect": "Se on Sn's site"}, "method": {"name": "HSE06 supercell at one k-point, with the atoms held where r²SCAN+rVV10 left them after a search in PBEsol, and corrected for its size", "program": "VASP 6.6.1, with our DFT code for the band gap and the permittivities, and pydefect 0.10.1 for the correction", "known_error": "This sort of defect wasn't checked systematically, but donors' levels deeper than 0.1 eV were 0.3 eV from measured ones on average, and anion vacancies' 0.5 eV."}, "notes": ["Charges from +2 to 0 were calculated, in a supercell of 54 atoms whose images lie 11.5 Å apart. There, at one mean-value k-point, away from Γ, VASP relaxed eight defect structures with PBEsol, and then, with r²SCAN+rVV10, the best at each charge that the defect held. A relaxation stops, often at its first step in the second functional, once it is predicted to gain under 4 meV more in the first or 8 meV in the second, and that gain is counted. One that runs out of steps may have up to 50 meV left. The size correction (after Kumagai and Oba) uses a static permittivity of 8 to 21 by axis.", "Only the nearest neighbours are listed, so longer bonds may be left out."], "caution": "Some of these results are doubtful; see the notes after them.", "structure": {"cell": {"a": 3.825, "c": 6.232}, "sites": [["Sn", "1a", 0, 0, 0], ["Se", "2d", "1/3", "2/3", 0.2529]], "relaxed_in": "r²SCAN+rVV10", "starting_structure": "a measured one from the Crystallography Open Database"}, "values": {"host_band_gap_eV": 1.3, "stable_charges": [0], "further_charges_may_be_stable": true, "transition_levels": []}, "ground_state": {"method": "r²SCAN+rVV10", "program": "our DFT code", "energy_above_hull_meV_per_atom": 0, "magnetic_order": "none"}, "notes_on_the_results": {"notes": ["VASP then ran HSE06 on one of the defect's structures and on the perfect cell, with the atoms held. Those are the states that were stable in r²SCAN or might become so, and the hybrid hasn't tested any other charge. The valence-band top is the perfect cell's highest level, moved by r²SCAN's step from its k-point to the true top, and the gap of 1.3 eV is HSE06's by our DFT code. These values leave out spin–orbit coupling, which narrows the ground state's gap by 0.03 eV.", "The defect is neutral at every Fermi level, with no level found in the gap. No positive state was found to be stable in the gap. No negative state was found to be stable in the gap.", "Counting from the valence-band top, the study from r²SCAN+rVV10's energies, in the same gap, has no level in the gap.", "At a charge of 0, it has 6 Se at 2.69 Å, where Sn had 6 Se at 2.71 Å.", "No run was made at a negative charge, since the search stops where PBEsol shows no level of the defect's own for more electrons, so such a state isn't ruled out.", "The remaining notes are on the crystal's structure and ground state.", "At its size, the gap in r²SCAN+rVV10 is typically 20 to 40% too narrow, by our tests, and can be under half the real one."]}, "run_times": {"this_property": ["Our DFT code, r²SCAN single point, 2 runs (3 atoms): 4 s (144 k-points) and 5 s (576 k-points) on 4 vCPUs (AMD EPYC).", "Our DFT code, r²SCAN single point with band energies, 4 runs (3 atoms): from 4 s (320 k-points, bands at 36 k-points) to 6 s (320 k-points, bands at 192 k-points) on 4 vCPUs (AMD EPYC), summing to 19 s.", "Our DFT code, HSE06 single point with band energies (3 atoms, 240 k-points, bands at 5 k-points): 42 s on 16 vCPUs (AMD EPYC).", "Our DFT code, r²SCAN DFPT Γ-point phonons, permittivity and Born charges with their ground state (3 atoms, 320 k-points, 320-point k-mesh for the density and further k-points of its own for the field's response): 48 s on 4 vCPUs (AMD EPYC).", "pydefect, finite-size charge corrections, 3 runs: 2 s each on 4 vCPUs (AMD EPYC), summing to 6 s.", "Its runs, timed or not, include those on the perfect crystal, and the semilocal search for the defect's structures."]}}